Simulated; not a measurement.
{"material": "amorphous Sn₆₃In₃₇ oxide", "nominal_atomic_percent": {"In": 13.14, "O": 64.48, "Sn": 22.38}, "how_its_cells_were_made": "The learned potential PET-MAD-S 1.6 cooled 6 melts of about 101 atoms (starting temperature 3400 to 4100 K) at 74 to 91 K/ps, with its pressure corrected to DFT's, to 45% of their starting temperature, and then to 300 K in a few ps. VASP, in r²SCAN+rVV10 without spin, then relaxed each glass's atoms and volume at 0 K. Springs kept the hot anions from pairing. So fast a quench leaves more disorder than a real glass has, and the composition may really crystallise or unmix.", "cell": "Number 3 of 6. One cell's values scatter about the glass's.", "atoms_in_the_cell": {"In": 14, "O": 65, "Sn": 22}, "structure": {"method": "A learned potential's quench, last relaxed in r²SCAN+rVV10 by our DFT code.", "cubic_cell_side_angstrom": 10.895, "positions_angstrom": {"In": [[1.13, 7.46, 4.86], [9.22, 5.5, 2.64], [1.2, 0.39, 4.99], [9.43, 5.71, 6.68], [3.77, 7.49, 9.9], [2.82, 2.72, 3.04], [6.59, 6.92, 4.27], [1.32, 2.89, 7.75], [1.45, 5.12, 10.83], [1.59, 6.69, 7.89], [7.12, 3.24, 4.57], [6.02, 3.85, 1.63], [4.57, 4.36, 8.67], [7.4, 9.68, 9.52]], "O": [[5.76, 8.71, 5.18], [1.56, 3.64, 1.41], [4.11, 4.17, 2.33], [8.95, 3.57, 0.44], [9.5, 3.37, 3.47], [0.41, 4.63, 6.83], [7.45, 10.23, 3.74], [0.45, 9.32, 9.03], [2.91, 8.46, 8.26], [9.23, 10.89, 10.05], [2.3, 7.04, 3.14], [2.62, 6.69, 0.75], [10.41, 5.69, 4.48], [6.9, 0.75, 9.48], [0.76, 10.23, 6.72], [1.78, 9.54, 0.89], [3.77, 10.79, 9.71], [8.75, 10.89, 7.42], [5.18, 0.15, 6.03], [10.25, 8.62, 0.71], [2.62, 1.13, 7.31], [4.45, 8.62, 0.56], [4.77, 6.02, 7.16], [8.6, 3.8, 6.05], [10.22, 0.01, 3.73], [7.21, 4.91, 3.17], [5.32, 5.8, 0.7], [0.83, 2.1, 3.73], [5.96, 7.74, 9.59], [7.18, 9.42, 0.79], [2.76, 1.17, 1.52], [0.07, 8.37, 3.35], [3.63, 2.86, 10.11], [8.05, 6.36, 0.3], [5.32, 0.76, 0.73], [8.86, 8.29, 8.86], [8.87, 9.08, 5.63], [10.78, 7.47, 6.76], [7.54, 1.37, 5.62], [6.51, 3.1, 10.61], [4.68, 6.02, 4.26], [9.3, 5.63, 8.85], [2.44, 6.55, 6.06], [6.31, 2.16, 2.93], [1.25, 0.75, 9.63], [10.84, 2.07, 6.25], [6.67, 9.1, 7.59], [10.7, 6.11, 1.23], [2.34, 9.45, 4.71], [4.72, 10.35, 2.78], [5.12, 3.47, 5.33], [0.05, 1.24, 0.9], [3.01, 5.64, 9.23], [2.21, 4.16, 4.52], [8.73, 2.77, 8.79], [3.17, 3.69, 7.07], [6.53, 5.2, 8.73], [0.88, 3.45, 9.65], [7.56, 6.53, 6.17], [5.53, 7.58, 2.58], [3.23, 1.23, 4.63], [8.31, 7.44, 3.11], [0.7, 6.76, 9.75], [5.33, 2.41, 7.98], [8.37, 1.03, 1.58]], "Sn": [[8.39, 1.73, 10.54], [3.7, 10.39, 0.94], [1.07, 7.75, 1.68], [7.13, 10.22, 5.94], [4.25, 1.94, 6.32], [9.17, 9.16, 3.64], [2.17, 10.33, 8.34], [3.71, 5.06, 5.64], [6.38, 7.05, 7.7], [6.58, 0.25, 2.2], [4.23, 9.9, 4.64], [6.36, 7.58, 0.78], [5.09, 1.52, 9.77], [1.81, 2.19, 0.06], [3.98, 6.21, 2.33], [7.98, 4.53, 9.86], [0.22, 3.81, 4.89], [10.05, 1.67, 2.6], [10.02, 9.28, 7.41], [0.09, 10.33, 10.76], [8.89, 1.99, 6.96], [9.73, 7.11, 10.27]]}}, "density": {"method": "The volume that VASP's r²SCAN+rVV10 gave after the learned potential's quench.", "known_error": "It was 4% from the measured density (root mean square) in 45 oxide glasses and dense films.", "g_per_cm3": 6.75}, "thermal_conductivity": {"method": "Calculated by the harmonic theory of Allen and Feldman, in r²SCAN+rVV10 without spin, by our plane-wave PAW DFT code. That relaxed the cell's atoms again at its volume, to 0.003 eV/Å, and found its force constants by perturbation theory, at 500 eV and Γ. They were interpolated to 4×4×4 wavevectors, with the long-ranged forces of the Born charges. A mode's diffusivity sums its couplings to the others by the heat flux, and we gave that sum's delta function a Gaussian's standard deviation of 1 meV, which is four spacings of the lower half of the modes. The modes have Bose–Einstein statistics, and the structure is frozen at every temperature. Anharmonicity, the long free paths of sound waves, any electrons' heat and a film's interfaces are left out.", "known_error": "It usually reads low, and it failed its check on films. For about 55 bulk oxide glasses at room temperature, it gave a median 0.8 of the measured value, and 0.65 to 1.1 for eight in ten. About a quarter of those were measured as diffusivities, which we multiplied by our own heat capacities. For 19 oxide and nitride films the median was 0.8 too, but that range was 0.5 to 1.6, and it predicted the changes between one laboratory's films no better than assuming none. In–Zn and In–Ga–Zn oxides read 0.45 to 0.75, and no oxide of Hf or Zr could be checked. Other temperatures are nearly unchecked, and the cold values can be much lower still, as Si₃N₄'s was at 100 K.", "at_300_k_w_per_m_k": 0.84, "along_x_y_and_z_at_300_k_w_per_m_k": [0.844, 0.865, 0.81], "by_temperature_w_per_m_k": {"100 K": 0.455, "150 K": 0.607, "200 K": 0.713, "250 K": 0.787, "300 K": 0.84, "400 K": 0.903, "500 K": 0.938, "600 K": 0.959}}, "dielectric_response": {"method": "Perturbation theory in r²SCAN+rVV10 by our DFT code, on a shifted 2×2×2 mesh, with the ions' part from the harmonic modes at Γ. One soft mode can dominate that part in a cell.", "known_error": "These weren't themselves checked against measurements. In 356 oxide cells both constants were a median 2% above those of a method in VASP, whose static constant erred by about 25% against measured oxides. That one was 1.6 to 1.8 times too high for five of nine films with much La or Zr, and only 0.4 to 0.6 of the four highest measured constants, those of Nb₂O₅, SrTa₂O₆, LaLuO₃ and a bismuth borate.", "electronic_dielectric_constant": 4.39, "static_dielectric_constant": 17.1, "mean_born_charges_e": {"In": 3.39, "O": -2.11, "Sn": 4.08}}, "run_times": ["r²SCAN+rVV10 relaxation, perturbation theory with a field and Allen–Feldman sums in our DFT code (101 atoms): 719 s on 16 vCPUs (AMD EPYC)."]}